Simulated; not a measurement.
{"formula": "La4Sb2Te", "space_group": "I-42d", "property": "Bader charges", "method": {"name": "r²SCAN+rVV10, with Bader's analysis of the density", "program": "our DFT code", "known_error": "In our tests on over 100 crystals, our DFT code's and VASP's mean charges of an element differed by 0.01 e in the median, and by about 0.3 e at most, in perchlorates, where our DFT code's match a calculation with all the electrons."}, "notes": ["A Bader charge is not an oxidation state: in a salt it's usually smaller, and in an alloy it also counts how the atoms share the space.", "Our own script averages the atoms' charges, and gives any maximum of the density on a bond between two like atoms of a non-metal or metalloid to those atoms.", "Electrons between the atoms, as in an electride, count as an atom's unless the density has a maximum there.", "The values leave out spin–orbit coupling."], "structure": {"cell": {"a": 9.628, "c": 9.681}, "sites": [["La", "16e", 0.073, 0.1793, 0.3057], ["Sb", "8d", 0.3754, 0.25, 0.125], ["Te", "4a", 0, 0, 0]], "relaxed_in": "r²SCAN+rVV10", "starting_structure": "a calculated one from the Alexandria database"}, "values": {"mean_charges_e": {"La": 1.27, "Sb": -1.79, "Te": -1.52}, "mean_basin_volumes_Å3": {"La": 25.8, "Sb": 40.9, "Te": 39.5}}, "ground_state": {"method": "r²SCAN+rVV10", "program": "our DFT code", "energy_above_hull_meV_per_atom": 36, "magnetic_order": "none"}, "run_times": {"this_property": ["Our DFT code, r²SCAN+rVV10 single point with Bader charges (14 atoms, 192 k-points): 24 s on 16 vCPUs (AMD EPYC)."]}}